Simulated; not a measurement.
{"formula": "AgCuAl2O4", "space_group": "P-6m2", "property": "surface energy and band edges", "of": {"face": "(2 0 -2 1)", "terminations": ["O (out of AgAlO), with Cu (out of CuO) at 0.19 Å, O at 0.39 Å, Al at 0.72 Å and AgAlO at 1.26 Å beneath it as cut", "O, with O (out of CuO) at 0.79 Å, AgAl (out of AgAlO) at 0.97 Å and O at 1.23 Å beneath it as cut"]}, "method": {"name": "r²SCAN on a slab", "program": "dft"}, "notes": ["The cut isn't flat, but goes round some atoms.", "The cut breaks 11.8 Al–O (1.91 Å), 5.9 Ag–Ag (2.86 Å), 5.9 Cu–Cu (2.86 Å) and 1.5 Ag–O (2.11 Å) bonds per nm², for the two new faces together.", "The Ag–Ag and Cu–Cu pairs were taken for bonds by their distances alone. Here those atoms are at most weakly bonded to each other, so those pairs are better read as contacts.", "The slab's two sides differ, so its energy and stress are their means, and any pair of numbers is in the order of the terminations.", "The slab is bare and stoichiometric. A learned potential (PET-OMat) chose its cut.", "The remaining notes are on the crystal's structure and ground state.", "r²SCAN binds monovalent Cu in oxides too weakly against divalent Cu and the metal, by about 0.1 eV for each Cu atom in our test against measurement. So it makes Cu₂O unstable against CuO and Cu, though the real one is stable.", "r²SCAN puts Cu's and Ag's filled d levels too high, so such a compound's gap is typically 0.8 to 1.5 eV too narrow, and can close."], "caution": "Some of these results are doubtful; see the notes after them.", "structure": {"cell": {"a": 2.864, "c": 11.775}, "sites": [["Ag", "1a", 0, 0, 0], ["Cu", "1d", "1/3", "2/3", 0.5], ["Al", "2i", "2/3", "1/3", 0.2606], ["O", "2g", 0, 0, 0.1794], ["O", "2h", "1/3", "2/3", 0.3421]], "relaxed_in": "r²SCAN", "starting_structure": "a calculated one from the Open Quantum Materials Database", "slab": {"atoms": 112, "thickness_A": 17.3, "surface_cell": {"a": 2.86, "b": 23.72, "gamma": 86.5}}}, "values": {"mean_surface_energy_J_per_m2": null, "ionisation_energy_eV": null, "electron_affinity_eV": null}, "ground_state": {"method": "r²SCAN", "program": "dft", "energy_above_hull_meV_per_atom": 27, "magnetic_order": "none"}, "notes_on_the_results": {"notes": ["As cut, the slab has an electric field inside, from a polar cut or from charge that passes between its sides, and it wasn't relaxed. Another termination of this face needn't have one. Such a field tilts a slab's levels, and makes its energy depend on its thickness. So its figures are unreliable, and none is given as a value."], "on_the_method": {"known_error": "None applies, since it gives no value."}}, "run_times": {"this_property": ["The learned potential PET-OMat, first guess at the structure, which DFT may not use (8 atoms): 10 s on 4 vCPUs (AMD EPYC).", "The learned potential PET-OMat, screening and relaxations of candidate slabs, 4 runs (at most 128 atoms): from 26 s (1 face) to 7.3 min (13 faces) on 16 vCPUs (AMD EPYC), summing to 11 min.", "r²SCAN single point, 10 runs: from 16 s (16 atoms, 209 k-points, cell with vacuum) to 7.3 min (112 atoms, 57 k-points, cell with vacuum) on 16 vCPUs, summing to 18 min.", "r²SCAN single point, 8 runs: from 8 s (8 atoms, 140 k-points) to 2.6 min (8 atoms, 3,021 k-points) on 4 vCPUs (AMD EPYC), summing to 6.0 min.", "r²SCAN relaxation in a fixed cell, 4 runs (cell with vacuum): from 19 s (40 atoms, 12 k-points, 4 steps) to 54 s (32 atoms, 104 k-points, 4 steps) on 16 vCPUs, summing to 2.2 min.", "r²SCAN relaxation in a fixed cell (16 atoms, 24 k-points, cell with vacuum, 5 steps): 18 s on 4 vCPUs (AMD EPYC).", "r²SCAN single point with band energies (64 atoms, 30 k-points, bands at 27 k-points, cell with vacuum): 54 s on 16 vCPUs (AMD EPYC).", "r²SCAN single point with band energies, 2 runs (8 atoms, bands at 1 k-point): 4 s (98 k-points) and 5 s (300 k-points) on 4 vCPUs (AMD EPYC).", "HSE06 single point with band energies (8 atoms, 300 k-points, bands at 4 k-points): 23 s on 16 vCPUs (AMD EPYC).", "HSE06 single point, 2 runs (cell with vacuum): 1.9 min (16 atoms, 35 k-points) and 7.3 min (40 atoms, 12 k-points) on 16 vCPUs (AMD EPYC).", "Together these used 12 vCPU-hours.", "These runs were for 4 cuts of its faces together."]}}